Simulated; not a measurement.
{"formula": "ZnNiSnF6", "space_group": "P312", "property": "dielectric response", "method": {"name": "r²SCAN+U (U = 2.4 eV on Ni) finite displacements for the vibrations and the Born charges, by forces and Berry phases, and HSE06 perturbation theory for the electronic permittivity, at 0 K, in its magnetic order and averaged over that order's domains", "program": "dft", "known_error": "In our tests of this method on magnetic insulators in which HSE06 gave a value, most of them with a U, the electronic permittivity was typically 5% from the measured one (12 crystals, whose mean errors reached 10%), and the static one typically 7% (15, many measured at room temperature, whose mean errors reached 21%)."}, "notes": ["Perturbation theory here doesn't take r²SCAN with spin, so the electronic permittivity is HSE06's, on the same structure.", "The indices and the reflectance, at normal incidence, hold well below the gap and above the vibrations, and the polarisability is by Clausius and Mossotti's relation. A single permittivity is a mean over directions, and the single index and the reflectance follow from the mean electronic permittivity. The principal indices are listed lowest first, and the birefringence is their spread.", "Tensors have x along a and y in the plane of a and b, and a Born tensor is that of the atom at its site's listed position, with a row for each direction of the field.", "The listed frequencies are harmonic, at Γ and transverse, with each degenerate set given once. Stability away from Γ wasn't calculated.", "The static permittivity is for a cell that keeps its shape, so it leaves out any part from a piezoelectric strain.", "The values leave out spin–orbit coupling.", "The remaining notes are on the crystal's structure and ground state.", "In our tests on five chlorides and bromides, the gap in r²SCAN with a U was up to 1.5 eV too narrow. We have tested no fluoride, whose gap may be several eV too narrow.", "r²SCAN+U can choose the wrong magnetic order, or give one to a crystal that really has none."], "structure": {"cell": {"a": 5.299, "c": 5.13}, "sites": [["Zn", "1a", 0, 0, 0], ["Ni", "1c", "1/3", "2/3", 0], ["Sn", "1f", "2/3", "1/3", 0.5], ["F", "6l", 0.0306, 0.3365, 0.7852]], "relaxed_in": "r²SCAN+U (U = 2.4 eV on Ni)", "starting_structure": "a calculated one from the Alexandria database"}, "values": {"static_permittivity": 17.7, "electronic_permittivity": 2.73, "ionic_permittivity": 15.0, "refractive_index": 1.65, "principal_refractive_indices": [1.648, 1.648, 1.66], "birefringence": 0.012, "reflectance_below_the_gap": 0.06, "electronic_polarisability_Å3_per_formula_unit": 10.9, "static_permittivity_tensor": [[16.8, 0, 0], [0, 16.8, 0], [0, 0, 19.5]], "electronic_permittivity_tensor": [[2.72, 0, 0], [0, 2.72, 0], [0, 0, 2.75]], "born_charges_e": [{"site": "Zn", "mean": 2.39, "tensor": [[2.45, 0, 0], [0, 2.45, 0], [0, 0, 2.27]]}, {"site": "Ni", "mean": 2.18, "tensor": [[2.22, 0, 0], [0, 2.22, 0], [0, 0, 2.09]]}, {"site": "Sn", "mean": 3.27, "tensor": [[3.1, 0, 0], [0, 3.1, 0], [0, 0, 3.62]]}, {"site": "F", "mean": -1.31, "tensor": [[-1.53, -0.02, -0.83], [-0.04, -1.07, -0.04], [-0.79, -0.03, -1.33]]}], "infrared_active_frequencies_cm-1": [85, 93, 115, 130, 133, 172, 199, 240, 281, 307, 339, 361, 393], "permittivity_that_each_adds": [0.9, 6.76, 3.6, 0.03, 0.34, 0.0, 1.53, 0.01, 0.08, 0.64, 0.94, 0.11, 0.04], "other_optical_frequencies_cm-1": [203, 410, 443], "highest_polar_longitudinal_frequency_cm-1": 470}, "ground_state": {"method": "r²SCAN+U", "program": "dft", "energy_above_hull_meV_per_atom": 50, "magnetic_order": "antiferromagnetic"}, "notes_on_the_results": {"notes": ["Of the 15.0 that the ions add to the mean permittivity, 6.76 comes from the vibration at 93 cm⁻¹ (kinetic energy 61% Sn and 27% F), 3.60 from that at 115 cm⁻¹ (63% F, 17% Sn and 16% Ni) and 1.53 from that at 199 cm⁻¹ (64% F and 32% Zn). The lowest vibration that adds 0.1 or more is at 85 cm⁻¹ (64% F and 31% Sn), and adds 0.90. The polar vibrations' mean frequency, weighted by what each adds and taken over inverse squares, is 110 cm⁻¹.", "The lowest optical vibration's kinetic energy is 64% F and 31% Sn, and the highest one's 100% F.", "For comparison, the crystal was relaxed again and calculated wholly in PBEsol, with a U of 6.2 eV on Ni. Its volume there is 0.2% smaller. Its gap on the k-mesh is then 3.37 eV. That gives a mean electronic permittivity of 3.07 and a static one of 15.0, with the lowest vibration at 89 cm⁻¹. That relaxation, and any run in PBEsol with phonons or Berry phases, count in this record's times, but not in its values."]}, "run_times": {"this_property": ["r²SCAN+U finite-difference Γ-point phonons with their ground state (18 atoms, 36 k-points, spin-polarised): 3.2 min on 16 vCPUs (AMD EPYC).", "r²SCAN+U single point with Berry-phase polarisation (18 atoms, 45 k-points, spin-polarised): 21 s on 4 vCPUs (AMD EPYC).", "r²SCAN+U single point with Berry-phase polarisation, 27 runs (18 atoms, 45 k-points, spin-polarised): 15 to 21 s each on 16 vCPUs (AMD EPYC), summing to 7.8 min.", "HSE06 single point (18 atoms, 12 k-points, spin-polarised): 19 s on 16 vCPUs (AMD EPYC).", "HSE06 DFPT permittivity and Born charges with their ground state (18 atoms, 12 k-points, further k-points of its own for the field's response, spin-polarised): 3.8 min on 16 vCPUs (AMD EPYC).", "PBEsol+U single point (18 atoms, 36 k-points, spin-polarised): 16 s on 4 vCPUs (AMD EPYC).", "PBEsol+U single point (18 atoms, 175 k-points, spin-polarised): 16 s on 16 vCPUs (AMD EPYC).", "PBEsol+U relaxation (18 atoms, 36 k-points, spin-polarised, 5 steps): 11 s on 16 vCPUs (AMD EPYC).", "PBEsol+U single point with band energies, 3 runs (18 atoms, 175 k-points, spin-polarised): from 20 s (bands at 36 k-points) to 33 s (bands at 110 k-points) on 16 vCPUs (AMD EPYC), summing to 77 s.", "PBEsol+U DFPT Γ-point phonons, permittivity and Born charges with their ground state (18 atoms, 36 k-points, further k-points of its own for the field's response, spin-polarised): 77 s on 16 vCPUs (AMD EPYC).", "Together these used 4.9 vCPU-hours."]}}